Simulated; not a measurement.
{"formula": "YRhPdSn", "space_group": "F-43m", "property": "Mössbauer parameters", "of": {"nucleus": "119Sn"}, "method": {"name": "r²SCAN", "program": "dft", "known_error": "In our tests its isomer shifts missed 27 measured ones by 0.12 mm/s on average, and its splittings were typically a quarter off, and too large for tin(II)."}, "notes": ["The parameters are for atoms at rest. Velocities are for the γ ray of 23.87 keV.", "The isomer shift is against CaSnO₃ or SnO₂, from the density at the nucleus by a straight line that is fitted to the measured shifts of 27 sites. How well it ranks similar crystals hasn't been tested.", "The values leave out spin–orbit coupling."], "values": {"sites": {"Sn": {"isomer_shift_mm_per_s": 1.51, "quadrupole_splitting_mm_per_s": 0}}}, "structure": {"cell": {"a": 6.682}, "sites": [["Y", "4a", 0, 0, 0], ["Rh", "4c", 0.25, 0.25, 0.25], ["Pd", "4d", 0.75, 0.75, 0.75], ["Sn", "4b", 0.5, 0.5, 0.5]], "relaxed_in": "r²SCAN", "starting_structure": "a calculated one from the Alexandria database"}, "ground_state": {"method": "r²SCAN", "program": "dft", "energy_above_hull_meV_per_atom": 70, "magnetic_order": "none"}, "notes_on_the_results": {"notes": ["By Löwdin's projections, Sn's valence shell holds 1.31 s and 2.91 p electrons. These counts move charge from anions to cations, so they compare only between sites with like neighbours, and to about 0.03 electron. In a few test crystals an s electron was worth about +3.6 mm/s of shift, and a p electron −0.4."]}, "run_times": {"this_property": ["r²SCAN single point with electric field gradients, 2 runs (4 atoms): 15 s (17×17×17 k-mesh) and 32 s (24×24×24 k-mesh) on 4 vCPUs (AMD EPYC).", "r²SCAN single point (4 atoms, 14×14×14 k-mesh): 13 s on 4 vCPUs (AMD EPYC).", "Together these used 4.0 vCPU-minutes."]}}